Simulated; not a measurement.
{"formula": "KTlZrTe3", "space_group": "P2_1/m", "property": "spin–orbit splittings at the band edges", "method": {"name": "r²SCAN with spin–orbit coupling", "program": "dft", "known_error": "In our tests on 11 semiconductors with no atom heavier than tellurium, r²SCAN's split-off energies were typically 5% under the measured ones (in Carrier and Wei, arXiv:cond-mat/0403409), while its gaps are usually too narrow, and its spin splittings have had only one test against measurement (Sakano et al., arXiv:1205.3005)."}, "notes": ["The bands, and so the gap, were made self-consistent with spin–orbit coupling, with no atom moved.", "The crystal has an inversion, which with time reversal keeps every level twofold, so no band's spins are split.", "Coordinates of k are in the reciprocal axes of the conventional cell."], "caution": "The crystal's structure or ground state is in some doubt; see the notes after the results.", "structure": {"cell": {"a": 8.459, "b": 4.23, "c": 11.377, "beta": 95.36}, "sites": [["K", "2e", 0.2479, 0.25, 0.482], ["Tl", "2e", 0.936, 0.25, 0.8554], ["Zr", "2e", 0.5946, 0.25, 0.1706], ["Te", "2e", 0.3069, 0.25, 0.9871], ["Te", "2e", 0.5631, 0.25, 0.7051], ["Te", "2e", 0.8872, 0.25, 0.3063]], "relaxed_in": "r²SCAN+rVV10", "starting_structure": "a calculated one from the Open Quantum Materials Database"}, "values": {"r²SCAN_gap_without_the_coupling_eV": 0.45, "r²SCAN_gap_with_the_coupling_eV": 0.38, "valence_top_at": "near k = (0.5, 0.08, 0)", "conduction_bottom_at": "Γ", "valence_spin_splitting_meV": 0, "valence_spin_splitting_coefficient_α_eV_Å": 0, "conduction_spin_splitting_meV": 0, "conduction_spin_splitting_coefficient_α_eV_Å": 0}, "ground_state": {"method": "r²SCAN+rVV10", "program": "dft", "energy_above_hull_meV_per_atom": 0, "magnetic_order": "none"}, "notes_on_the_results": {"notes": ["Without the coupling, neither edge is a threefold level that lies clear of the other bands, so no split-off energy is given.", "The remaining notes are on the crystal's structure and ground state.", "In r²SCAN+rVV10, a gap as narrow as this crystal's is often half the real one, or less."]}, "run_times": {"this_property": ["r²SCAN single point, 2 runs (12 atoms): 12 s (24 k-points) and 31 s (100 k-points) on 4 vCPUs (Intel Xeon).", "r²SCAN single point with band energies, 2 runs (12 atoms, 60 k-points): 13 s (bands at 37 k-points) and 14 s (bands at 121 k-points) on 16 vCPUs.", "r²SCAN single point with band energies (12 atoms, 60 k-points, bands at 15 k-points): 29 s on 4 vCPUs (Intel Xeon).", "r²SCAN+SOC single point with band energies (12 atoms, 40 k-points, with a search for the band edges over many further k-points): 33 s on 16 vCPUs (Intel Xeon).", "Together these used 21 vCPU-minutes."]}}